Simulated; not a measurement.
{"formula": "Y2RhSi2", "space_group": "P4/mbm", "property": "electric field gradients and quadrupole couplings", "method": {"name": "r²SCAN", "program": "dft", "known_error": "In our tests on 74 crystals, 83 quadrupole couplings of various elements lay typically 10% from the measured ones, and within 25% four times in five, though small ones can be far off."}, "notes": ["The gradients are for atoms at rest. Vzz is the tensor's principal value of largest size."], "caution": "Some of these results are doubtful; see the notes after them.", "structure": {"cell": {"a": 6.562, "c": 4.441}, "sites": [["Y", "4g", 0.1749, 0.6749, 0], ["Rh", "2b", 0, 0, 0.5], ["Si", "4h", 0.3668, 0.8668, 0.5]], "relaxed_in": "r²SCAN", "starting_structure": "a calculated one from the Alexandria database"}, "values": {"sites": {"Y": {"Vzz_1e21_V_per_m2": 2.12, "asymmetry": 0.13}, "Rh": {"Vzz_1e21_V_per_m2": -1.87, "asymmetry": 0.0, "Vzz_axis": "along c"}, "Si": {"Vzz_1e21_V_per_m2": -2.91, "asymmetry": 0.77}}}, "ground_state": {"method": "r²SCAN", "program": "dft", "energy_above_hull_meV_per_atom": 62, "magnetic_order": "none"}, "notes_on_the_results": {"notes": ["By Löwdin's projections, Rh's d orbitals hold 8.35 electrons, and dxy + dx²−y² − (dxz + dyz)/2 − dz² is −0.32, with z along the axis of Vzz. These counts move charge from anions to cations, so they compare only between sites with like neighbours, and to about 0.03 electron. A positive imbalance makes Vzz more positive, but uneven p orbitals, which aren't counted, often outweigh it.", "At Y and Si, a coarser mesh of k-points may change the gradient by up to a quarter, or by 0.04 × 10²¹ V/m² where it is small.", "The remaining notes are on the crystal's structure and ground state.", "The crystal lies 62 meV per atom above another structure of this formula, one from the Materials Project in space group C2/m."]}, "run_times": {"this_property": ["r²SCAN single point with electric field gradients (10 atoms, 2,106 k-points): 19 s on 16 vCPUs (Intel Xeon).", "r²SCAN single point with electric field gradients (10 atoms, 980 k-points): 31 s on 4 vCPUs (Intel Xeon).", "r²SCAN single point (10 atoms, 448 k-points): 23 s on 4 vCPUs (Intel Xeon).", "Together these used 8.7 vCPU-minutes."]}}